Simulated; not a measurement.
{"formula": "Cu3Sb", "space_group": "Pmmn", "property": "orbital make-up of the electronic states", "method": {"name": "r²SCAN, with Löwdin's projections of the states", "program": "our DFT code", "known_error": "In our tests on 61 crystals, our DFT code and VASP agreed within 0.05 eV on a centre and 1 point on a share nine times in ten, but another choice of orbitals often changes a share by 10 to 60% of itself, and typically moves a centre by 0.1 eV, or by 0.3 for an early metal's d and 0.7 for a metal's p."}, "notes": ["Our DFT code projects the states on free atoms' orbitals, made orthogonal by Löwdin's method, and our own script averages over energy, so counts and shares are approximate.", "A shell's centre is the mean energy of the middle 80% of its filled states, over all its element's atoms, and its marks are the means around their 10% and 90% points. Its count includes its share of the bonds, so a formally empty shell has one too.", "Energies are from the Fermi level, and states are counted down to −12 eV, or −17 for Sb 5s and Sb 5p. A shell may have gaps between its marks, so its centre is a mean and needn't be a level. Weight in a distant band can pull a mark far out, and the centre too.", "Densities of states are of both spins, and are converged to about 5%, except beside narrow peaks and in dips. Those at the Fermi level are averaged over about 0.1 eV, so beside a steep edge they take in its tail.", "The rest of the states lies in shells that aren't named, such as most elements' outer s, or in no orbital, as between the atoms. Most metals' empty p shells aren't projected on, so their neighbours' counts and shares take in part of that weight.", "These states are calculated without spin–orbit coupling, which would split Sb 5p.", "The remaining notes are on the crystal's structure and ground state.", "A real form can lie above another if it is made at high pressure or temperature. DFT can also misrank two forms, as r²SCAN puts rutile above anatase, and hcp Co above bcc."], "caution": "The crystal's structure or ground state is in some doubt; see the notes after the results.", "structure": {"origin_choice": 2, "cell": {"a": 4.243, "b": 5.447, "c": 5.054}, "sites": [["Cu", "2a", 0.25, 0.25, 0.2171], ["Cu", "4e", 0.25, 0.504, 0.6452], ["Sb", "2b", 0.25, 0.75, 0.1594]], "relaxed_in": "r²SCAN", "starting_structure": "a calculated one from the Materials Project"}, "values": {"filled_shells": {"Cu 3d": {"electrons_per_atom": 9.8, "centre_eV": -3.47, "lower_mark_eV": -4.8, "upper_mark_eV": -2.4}, "Sb 5s": {"electrons_per_atom": 1.7, "centre_eV": -10.09, "lower_mark_eV": -12.1, "upper_mark_eV": -2.8}, "Sb 5p": {"electrons_per_atom": 4.0, "centre_eV": -4.42, "lower_mark_eV": -7.3, "upper_mark_eV": -0.9}}, "states_at_the_fermi_level_per_eV_per_atom": 0.26, "mean_states_per_eV_per_atom_in_ranges_from_the_fermi_level": {"−1.5 to 0 eV": 0.3, "−0.3 to 0 eV": 0.22, "0 to 0.3 eV": 0.26, "0 to 1.5 eV": 0.26}, "shares_at_the_fermi_level_percent": {"Sb 5p": 31, "Cu 3d": 22, "Sb 5s": 8, "the rest": 39}, "states_at_the_fermi_level_per_eV_per_atom_of_its_element": {"Cu 3d": 0.076, "Sb 5s": 0.082, "Sb 5p": 0.32}}, "ground_state": {"method": "r²SCAN", "program": "our DFT code", "energy_above_hull_meV_per_atom": 101, "magnetic_order": "none"}, "notes_on_the_results": {"notes": ["Within 1.5 eV of the Fermi level the density of states, per eV and atom and averaged over about 0.1 eV, is highest (0.47) at the lower end of that range. Within 1.5 eV of the Fermi level it is lowest (0.21) at −0.25 eV.", "The remaining notes are on the crystal's structure and ground state.", "Another structure of this formula, one built by analogy with a form of Cu₃As, in space group I-43d, lies 11 meV per atom below the crystal."]}, "run_times": {"this_property": ["Our DFT code, r²SCAN single point with density of states (8 atoms, 441 k-points, 2,496-point k-mesh for the density of states): 21 s on 16 vCPUs (AMD EPYC)."]}}